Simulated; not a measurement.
{"formula": "C10H14N8O4S2", "space_group": "P2_1/c", "property": "point defect", "of": {"defect": "H vacancy", "site": ["H", "4e", 0.429, 0.1065, 0.4163]}, "method": {"name": "r²SCAN+rVV10 supercell at one k-point, searched from several starting structures in PBEsol, corrected for its size, and set against HSE06's band edges", "program": "VASP 6.6.1, with our DFT code for the band edges and the permittivity, and pydefect 0.10.1 for the correction"}, "notes": ["The remaining notes are on the crystal's structure and ground state.", "In a crystal of molecules, the gap in r²SCAN+rVV10 was typically 35 to 45% narrower than by G₀W₀ in our tests."], "caution": "Some of these results are doubtful; see the notes after them.", "structure": {"cell": {"a": 6.108, "b": 11.164, "c": 10.744, "beta": 93.08}, "sites": [["C", "4e", 0.0303, 0.2206, 0.4942], ["C", "4e", 0.2488, 0.5987, 0.0081], ["C", "4e", 0.3207, 0.0551, 0.1563], ["C", "4e", 0.3888, 0.1596, 0.0785], ["C", "4e", 0.4537, 0.5379, 0.0511], ["H", "4e", 0.0957, 0.7135, 0.2518], ["H", "4e", 0.1479, 0.0076, 0.2939], ["H", "4e", 0.2748, 0.6925, 0.6913], ["H", "4e", 0.3835, 0.2433, 0.1304], ["H", "4e", 0.4209, 0.0169, 0.6326], ["H", "4e", 0.429, 0.1065, 0.4163], ["H", "4e", 0.4495, 0.6417, 0.4546], ["O", "4e", 0.1641, 0.0787, 0.2316], ["O", "4e", 0.4067, 0.5434, 0.6483], ["N", "4e", 0.0445, 0.1614, 0.5999], ["N", "4e", 0.1339, 0.5847, 0.9023], ["N", "4e", 0.151, 0.6839, 0.0765], ["N", "4e", 0.2246, 0.7201, 0.1957], ["S", "4e", 0.2074, 0.1726, 0.9388]], "relaxed_in": "r²SCAN+rVV10", "starting_structure": "a measured one from the Crystallography Open Database"}, "values": {"host_band_gap_eV": 4.99, "stable_charges": [1, 0, -1], "transition_levels": [{"charges": "+1/0", "above_valence_band_eV": 0.59, "below_conduction_band_eV": 4.4}, {"charges": "0/-1", "above_valence_band_eV": 2.73, "below_conduction_band_eV": 2.26}], "formation_energy_with_fermi_level_at_valence_band_top_eV": {"+2": 1.16, "+1": 0.47, "0": 1.06, "-1": 3.79}, "formation_energy_with_fermi_level_in_mid_gap_eV": 1.06, "growth_for_these_energies": {"chemical_potentials_from_elements_at_0_K_eV": {"H": -0.58}, "in_equilibrium_with": ["the phases into which the crystal would decompose, in its place", "elemental C", "solid C₃H₆N₆"]}, "opposite_growth": {"chemical_potentials_from_elements_at_0_K_eV": {"H": -0.56}, "in_equilibrium_with": ["the phases into which the crystal would decompose, in its place", "elemental C", "elemental S", "solid C₃H₆N₆", "solid (NH₄)₂SO₄ from the Materials Project", "solid NH₄CH₂O₂N from the Materials Project"], "adds_to_formation_energy_eV": 0.02}, "unpaired_electrons": {"+1": 0, "0": 1, "-1": 0}, "capture_of_a_carrier": {"charge_before": -1, "captures": "hole", "zero_phonon_line_eV": 2.73, "relaxation_energy_eV": 0.52, "mean_phonon_energy_meV": 139, "huang_rhys_factor": null, "classical_barrier_to_nonradiative_capture_eV": 2.37, "emission_peak_if_radiative_eV": 2.21, "emission_width_at_300_K_eV": 0.64}}, "ground_state": {"method": "r²SCAN+rVV10", "program": "our DFT code", "energy_above_hull_meV_per_atom": 243, "magnetic_order": "none"}, "notes_on_the_results": {"notes": ["Charges from +3 to −1 were calculated, in a supercell of 152 atoms whose images lie 12.1 Å apart. There, at one mean-value k-point, away from Γ, VASP relaxed eleven defect structures with PBEsol, and then, with r²SCAN+rVV10, the best at each charge that the defect held. A relaxation stops, often at its first step in the second functional, once it is predicted to gain under 4 meV more in the first or 8 meV in the second, and that gain is counted. One that runs out of steps may have up to 50 meV left. The size correction (after Kumagai and Oba) uses a static permittivity of 3.3 to 4.2 by axis. Of two sites it is on the one that is lowest at a charge of +1, by 0.40 eV in PBEsol. Its other charges were started only there, and on another site its levels may differ. Of the seven sites that H has, only three were calculated.", "Aligned by the mean electrostatic potential, HSE06's valence-band top lies 0.48 eV below r²SCAN+rVV10's, and its conduction-band bottom 0.51 eV above r²SCAN+rVV10's, whose gap is 4.00 eV with the supercell's settings. Unless it is said below, a deep level stays put while those edges move, so its depth changes by that edge's shift.", "At a charge of +1, its nearest C (at first 1.09 Å away) moves about 0.25 Å outwards. At a charge of 0, with one unpaired electron and 63% of the atoms' spin on one C and one N, one H atom nearby moves 1.2 Å, to lie between two empty sites, and then has 1 C at 1.08 Å. At a charge of −1, one H atom nearby moves 1.3 Å, to lie between two empty sites, and then has 1 C at 1.08 Å.", "By these energies the crystal can't form from H₂, N₂ and O₂ at 1000 K and 1 bar (−0.71 eV for H, −1.03 eV for N and −1.10 eV for O), so, of the growths that its competing phases allow, the one that needs the least of those gases is taken, whether or not it is the best. These energies put the crystal 241 meV per atom above its competing phases of other formulas, so it is taken as level with them, which narrows the chemical potentials' range or fixes them.", "At a charge of −1 the defect can capture a hole from the valence-band top, which frees 2.73 eV. The atoms then move, by 2.2 amu^½ Å in mass-weighted distance, and give 0.52 eV to phonons, so the emission peaks at 2.21 eV. Of that relaxation, 0.15 eV is the correction for the cell's size, mostly for the ions' polarisation beyond it. The motion and its forces are only those within the cell. By the forces that set off that motion, the phonons' mean energy is 139 meV, and so the Huang–Rhys factor is 3.7. That makes the band 0.63 eV wide at half its height in the cold, and 0.64 eV at 300 K. The two states' parabolas cross 2.4 eV up, which is the classical barrier to capture without light. Any error in HSE06's gap passes into these energies. Stiff modes rule the phonons' mean energy, and far softer ones the atoms' motion, so that Huang–Rhys factor can't be trusted. The hole is taken from its band's edge, though by this method it first traps itself in this crystal, by 0.64 eV, which would lower the zero-phonon line by as much. In our tests in GaN, this method's emission peaks were 0.15 to 0.9 eV too low.", "It didn't settle on every site, so a lower one may have been missed.", "With the Fermi level less than 1.20 eV below the conduction-band bottom its energy is below zero, so it would form until it had pushed the Fermi level back. No growth is in equilibrium with so unstable a crystal. Its own atoms' chemical potentials are on average 0.24 eV higher than those that are used, and one element's may be many times that, which would shift the formation energies, but not the levels.", "At a charge of +2, where it isn't stable, the last carriers may be the band's own, which only so small a cell holds near the defect. By this method, the last hole at a charge of +1 is bound hardly more deeply, if at all, than one that traps itself in the perfect crystal, which gains 0.64 eV with its self-interaction avoided. So it may belong or pass to the host, and that charge may not be stable. Only the nearest neighbours are listed, so longer bonds may be left out. HSE06 often makes so wide a gap too narrow, by a few tenths of an eV or, in the widest, by over 2 eV, so levels may lie further from one edge or both than is given, and one just inside the true gap may be missed. The edges' error also passes into the formation energies of charged states, and of those with a shallow or localised carrier.", "The remaining notes are on the crystal's structure and ground state.", "Its volume ends 6% smaller than in the measured structure from which it began. The calculation leaves out thermal and zero-point expansion."], "on_the_method": {"known_error": "This sort of defect wasn't checked systematically, but donors' levels deeper than 0.1 eV were 0.4 eV from measured ones on average, and anion vacancies' 0.6 eV; formation energies were 0.5 eV off for Schottky and Frenkel pairs, nearly all in halides, and a like calculation of neutral oxygen vacancies was 0.8 eV off."}}, "run_times": {"this_property": ["Our DFT code, r²SCAN single point, 2 runs (76 atoms): 15 s (16 k-points) and 33 s (54 k-points) on 16 vCPUs (Intel Xeon).", "Our DFT code, r²SCAN single point with band energies, 4 runs (76 atoms): from 27 s (16 k-points, bands at 26 k-points) to 85 s (16 k-points, bands at 64 k-points) on 16 vCPUs (Intel Xeon), summing to 3.3 min.", "Our DFT code, HSE06 single point with band energies (76 atoms, 12 k-points, bands at 2 k-points): 3.6 min on 32 vCPUs (Intel Xeon).", "Our DFT code, r²SCAN DFPT Γ-point phonons, permittivity and Born charges with their ground state (76 atoms, 16 k-points, further k-points of its own for the field's response): 3.4 min on 16 vCPUs (AMD EPYC).", "pydefect, finite-size charge corrections, 12 runs: 2 to 5 s each on 4 vCPUs (AMD EPYC), summing to 34 s.", "Its runs, timed or not, include those on the perfect crystal, and any on an element, but not those behind its hull of competing phases."]}}